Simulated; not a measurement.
{"series": "H₂O splitting across the bonds of hydrogenated amorphous carbon (a-C:H) with 36% H", "what_changes": "the bond", "about": "These values are gathered from the members' own records, and the series may have further members that aren't given here. A pair of members is compared in the methods that have both. The methods disagree on it if two put it in opposite orders, each by more than any stated margin, and it's otherwise too close to tell if one is within that margin. Signs are counted likewise. A percentage is null where the mean size is within the margin. Agreement between methods doesn't show that they're right.", "quantities": [{"quantity": "the lowest top over the free gas, in eV", "methods_and_checks": ["Plane-wave PAW DFT in VASP 6.6.1, at Γ, in periodic amorphous cells with no surface, which a learned potential quenched or annealed and DFT relaxed. The learned potential PET-MAD searched the bonds, and r²SCAN+rVV10 repeated a few. The other methods are single points at its structures. A molecule H–Y splits across a bond M–X, to give M–Y and X–H. It reacts, with no second one to help it, and energies have no zero-point term. A top is a path's highest saddle, and its barrier counts from the lowest minimum found before it, inside the film. A lowest value is among the few bonds that DFT repeated, and a typical one is a mean over about three near the potential's median. Energies over the free gas include the strain of making room in a cell of fixed volume, which a surface would spare, and which can outweigh the bonds' own energies in a dense film or for a large molecule. At a metal, Y usually ends among several cations, of which M is only one and needn't be the nearest, so a film's different bonds can give much the same products. In a silicate X may have no second Si, so that the reaction there cuts no bridge between two Si. These reactions missed our thin check against measurements: the lowest energies of reaction were about 1.1 eV (530%) too low, the measured ones lay between our lowest and typical ones, and one of three orders was wrong. In small molecules all four functionals put such tops about 0.2 eV (15%) under CCSD(T)'s, so their agreement doesn't bound the error. A typical value is also unsure by about 0.2 eV (11 to 27%), from the choice of bonds. In films with a metal, a harder search moved values by up to 0.4 eV (about half their size), and a large molecule's typical ones by far more."], "members": [{"member": "C=C", "note": "M and X stay bonded.", "r²SCAN+rVV10": 1.39, "r²SCAN": 1.65, "rev-vdW-DF2": 1.41, "PBE0-D3(BJ)": 1.69}, {"member": "C–C", "note": "Of the 6 bonds studied, the molecule splits at another bond first at 1. The path's stretches weren't all joined by saddles' own descents, so it may have a further hump.", "r²SCAN+rVV10": 2.08, "r²SCAN": 2.33, "rev-vdW-DF2": 1.98, "PBE0-D3(BJ)": 2.58}], "agreement": {"margin": 0.1, "all methods": {"on_each_member's_sign": {"agree": 2, "disagree": 0}, "on_each_pair's_order": {"agree": 1, "disagree": 0}}, "r²SCAN against r²SCAN+rVV10": {"on_each_member's_sign": {"agree": 2, "disagree": 0}, "on_each_pair's_order": {"agree": 1, "disagree": 0}, "mean_difference": 0.255, "mean_absolute_difference_as_percent_of_the_mean_size": 14.7, "mean_absolute_difference_in_changes_between_members_as_percent_of_their_mean_size": 1.4}, "rev-vdW-DF2 against r²SCAN+rVV10": {"on_each_member's_sign": {"agree": 2, "disagree": 0}, "on_each_pair's_order": {"agree": 1, "disagree": 0}, "mean_difference": -0.04, "mean_absolute_difference_as_percent_of_the_mean_size": 3.5, "mean_absolute_difference_in_changes_between_members_as_percent_of_their_mean_size": 17.4}, "PBE0-D3(BJ) against r²SCAN+rVV10": {"on_each_member's_sign": {"agree": 2, "disagree": 0}, "on_each_pair's_order": {"agree": 1, "disagree": 0}, "mean_difference": 0.4, "mean_absolute_difference_as_percent_of_the_mean_size": 23.1, "mean_absolute_difference_in_changes_between_members_as_percent_of_their_mean_size": 29.0}}}, {"quantity": "the barrier at the bond with the lowest top, in eV", "methods_and_checks": ["Plane-wave PAW DFT in VASP 6.6.1, at Γ, in periodic amorphous cells with no surface, which a learned potential quenched or annealed and DFT relaxed. The learned potential PET-MAD searched the bonds, and r²SCAN+rVV10 repeated a few. The other methods are single points at its structures. A molecule H–Y splits across a bond M–X, to give M–Y and X–H. It reacts, with no second one to help it, and energies have no zero-point term. A top is a path's highest saddle, and its barrier counts from the lowest minimum found before it, inside the film. A lowest value is among the few bonds that DFT repeated, and a typical one is a mean over about three near the potential's median. Energies over the free gas include the strain of making room in a cell of fixed volume, which a surface would spare, and which can outweigh the bonds' own energies in a dense film or for a large molecule. At a metal, Y usually ends among several cations, of which M is only one and needn't be the nearest, so a film's different bonds can give much the same products. In a silicate X may have no second Si, so that the reaction there cuts no bridge between two Si. These reactions missed our thin check against measurements: the lowest energies of reaction were about 1.1 eV (530%) too low, the measured ones lay between our lowest and typical ones, and one of three orders was wrong. In small molecules all four functionals put such tops about 0.2 eV (15%) under CCSD(T)'s, so their agreement doesn't bound the error. A typical value is also unsure by about 0.2 eV (11 to 27%), from the choice of bonds. In films with a metal, a harder search moved values by up to 0.4 eV (about half their size), and a large molecule's typical ones by far more."], "members": [{"member": "C=C", "note": "M and X stay bonded.", "r²SCAN+rVV10": 1.8, "r²SCAN": 1.82, "rev-vdW-DF2": 1.69, "PBE0-D3(BJ)": 2.0}, {"member": "C–C", "note": "Of the 6 bonds studied, the molecule splits at another bond first at 1. The path's stretches weren't all joined by saddles' own descents, so it may have a further hump.", "r²SCAN+rVV10": 2.53, "r²SCAN": 2.57, "rev-vdW-DF2": 2.37, "PBE0-D3(BJ)": 2.95}], "agreement": {"margin": 0.1, "all methods": {"on_each_member's_sign": {"agree": 2, "disagree": 0}, "on_each_pair's_order": {"agree": 1, "disagree": 0}}, "r²SCAN against r²SCAN+rVV10": {"on_each_member's_sign": {"agree": 2, "disagree": 0}, "on_each_pair's_order": {"agree": 1, "disagree": 0}, "mean_difference": 0.03, "mean_absolute_difference_as_percent_of_the_mean_size": 1.4, "mean_absolute_difference_in_changes_between_members_as_percent_of_their_mean_size": 2.7}, "rev-vdW-DF2 against r²SCAN+rVV10": {"on_each_member's_sign": {"agree": 2, "disagree": 0}, "on_each_pair's_order": {"agree": 1, "disagree": 0}, "mean_difference": -0.135, "mean_absolute_difference_as_percent_of_the_mean_size": 6.2, "mean_absolute_difference_in_changes_between_members_as_percent_of_their_mean_size": 6.8}, "PBE0-D3(BJ) against r²SCAN+rVV10": {"on_each_member's_sign": {"agree": 2, "disagree": 0}, "on_each_pair's_order": {"agree": 1, "disagree": 0}, "mean_difference": 0.31, "mean_absolute_difference_as_percent_of_the_mean_size": 14.3, "mean_absolute_difference_in_changes_between_members_as_percent_of_their_mean_size": 30.1}}}, {"quantity": "the lowest energy of reaction, in eV", "methods_and_checks": ["Plane-wave PAW DFT in VASP 6.6.1, at Γ, in periodic amorphous cells with no surface, which a learned potential quenched or annealed and DFT relaxed. The learned potential PET-MAD searched the bonds, and r²SCAN+rVV10 repeated a few. The other methods are single points at its structures. A molecule H–Y splits across a bond M–X, to give M–Y and X–H. It reacts, with no second one to help it, and energies have no zero-point term. A top is a path's highest saddle, and its barrier counts from the lowest minimum found before it, inside the film. A lowest value is among the few bonds that DFT repeated, and a typical one is a mean over about three near the potential's median. Energies over the free gas include the strain of making room in a cell of fixed volume, which a surface would spare, and which can outweigh the bonds' own energies in a dense film or for a large molecule. At a metal, Y usually ends among several cations, of which M is only one and needn't be the nearest, so a film's different bonds can give much the same products. In a silicate X may have no second Si, so that the reaction there cuts no bridge between two Si. These reactions missed our thin check against measurements: the lowest energies of reaction were about 1.1 eV (530%) too low, the measured ones lay between our lowest and typical ones, and one of three orders was wrong. In small molecules all four functionals put such tops about 0.2 eV (15%) under CCSD(T)'s, so their agreement doesn't bound the error. A typical value is also unsure by about 0.2 eV (11 to 27%), from the choice of bonds. In films with a metal, a harder search moved values by up to 0.4 eV (about half their size), and a large molecule's typical ones by far more."], "members": [{"member": "C=C", "note": "M and X stay bonded.", "r²SCAN+rVV10": -0.93, "r²SCAN": -0.7, "rev-vdW-DF2": -0.76, "PBE0-D3(BJ)": -0.93}, {"member": "C–C", "r²SCAN+rVV10": -0.92, "r²SCAN": -0.7, "rev-vdW-DF2": -0.77, "PBE0-D3(BJ)": -0.83}], "agreement": {"margin": 0.1, "all methods": {"on_each_member's_sign": {"agree": 2, "disagree": 0}, "on_each_pair's_order": {"agree": 0, "disagree": 0, "too_close_to_tell": 1}}, "r²SCAN against r²SCAN+rVV10": {"on_each_member's_sign": {"agree": 2, "disagree": 0}, "on_each_pair's_order": {"agree": 0, "disagree": 0, "too_close_to_tell": 1}, "mean_difference": 0.225, "mean_absolute_difference_as_percent_of_the_mean_size": 24.3, "mean_absolute_difference_in_changes_between_members_as_percent_of_their_mean_size": null}, "rev-vdW-DF2 against r²SCAN+rVV10": {"on_each_member's_sign": {"agree": 2, "disagree": 0}, "on_each_pair's_order": {"agree": 0, "disagree": 0, "too_close_to_tell": 1}, "mean_difference": 0.16, "mean_absolute_difference_as_percent_of_the_mean_size": 17.3, "mean_absolute_difference_in_changes_between_members_as_percent_of_their_mean_size": null}, "PBE0-D3(BJ) against r²SCAN+rVV10": {"on_each_member's_sign": {"agree": 2, "disagree": 0}, "on_each_pair's_order": {"agree": 0, "disagree": 0, "too_close_to_tell": 1}, "mean_difference": 0.045, "mean_absolute_difference_as_percent_of_the_mean_size": 4.9, "mean_absolute_difference_in_changes_between_members_as_percent_of_their_mean_size": null}}}, {"quantity": "a typical top over the free gas, in eV", "methods_and_checks": ["Plane-wave PAW DFT in VASP 6.6.1, at Γ, in periodic amorphous cells with no surface, which a learned potential quenched or annealed and DFT relaxed. The learned potential PET-MAD searched the bonds, and r²SCAN+rVV10 repeated a few. The other methods are single points at its structures. A molecule H–Y splits across a bond M–X, to give M–Y and X–H. It reacts, with no second one to help it, and energies have no zero-point term. A top is a path's highest saddle, and its barrier counts from the lowest minimum found before it, inside the film. A lowest value is among the few bonds that DFT repeated, and a typical one is a mean over about three near the potential's median. Energies over the free gas include the strain of making room in a cell of fixed volume, which a surface would spare, and which can outweigh the bonds' own energies in a dense film or for a large molecule. At a metal, Y usually ends among several cations, of which M is only one and needn't be the nearest, so a film's different bonds can give much the same products. In a silicate X may have no second Si, so that the reaction there cuts no bridge between two Si. These reactions missed our thin check against measurements: the lowest energies of reaction were about 1.1 eV (530%) too low, the measured ones lay between our lowest and typical ones, and one of three orders was wrong. In small molecules all four functionals put such tops about 0.2 eV (15%) under CCSD(T)'s, so their agreement doesn't bound the error. A typical value is also unsure by about 0.2 eV (11 to 27%), from the choice of bonds. In films with a metal, a harder search moved values by up to 0.4 eV (about half their size), and a large molecule's typical ones by far more."], "members": [{"member": "C=C", "note": "It's over 3 bonds. M and X stay bonded at 3 of them.", "r²SCAN+rVV10": 2.56, "r²SCAN": 2.81, "rev-vdW-DF2": 2.53, "PBE0-D3(BJ)": 2.83}, {"member": "C–C", "note": "It's over 3 bonds. The potential found a path of this reaction's own at only 4 of 24 random bonds. A doubt at one of them: The path's stretches weren't all joined by saddles' own descents, so it may have a further hump. A doubt at one of them: With the gas taken from the path's start, the film relaxes to a form 3.43 eV over its first, so energies over the bare film may be too high by as much, and the barrier off by as much.", "r²SCAN+rVV10": 4.94, "r²SCAN": 5.2, "rev-vdW-DF2": 4.86, "PBE0-D3(BJ)": 5.25}], "agreement": {"margin": 0.1, "all methods": {"on_each_member's_sign": {"agree": 2, "disagree": 0}, "on_each_pair's_order": {"agree": 1, "disagree": 0}}, "r²SCAN against r²SCAN+rVV10": {"on_each_member's_sign": {"agree": 2, "disagree": 0}, "on_each_pair's_order": {"agree": 1, "disagree": 0}, "mean_difference": 0.255, "mean_absolute_difference_as_percent_of_the_mean_size": 6.8, "mean_absolute_difference_in_changes_between_members_as_percent_of_their_mean_size": 0.4}, "rev-vdW-DF2 against r²SCAN+rVV10": {"on_each_member's_sign": {"agree": 2, "disagree": 0}, "on_each_pair's_order": {"agree": 1, "disagree": 0}, "mean_difference": -0.055, "mean_absolute_difference_as_percent_of_the_mean_size": 1.5, "mean_absolute_difference_in_changes_between_members_as_percent_of_their_mean_size": 2.1}, "PBE0-D3(BJ) against r²SCAN+rVV10": {"on_each_member's_sign": {"agree": 2, "disagree": 0}, "on_each_pair's_order": {"agree": 1, "disagree": 0}, "mean_difference": 0.29, "mean_absolute_difference_as_percent_of_the_mean_size": 7.7, "mean_absolute_difference_in_changes_between_members_as_percent_of_their_mean_size": 1.7}}}, {"quantity": "a typical barrier, in eV", "methods_and_checks": ["Plane-wave PAW DFT in VASP 6.6.1, at Γ, in periodic amorphous cells with no surface, which a learned potential quenched or annealed and DFT relaxed. The learned potential PET-MAD searched the bonds, and r²SCAN+rVV10 repeated a few. The other methods are single points at its structures. A molecule H–Y splits across a bond M–X, to give M–Y and X–H. It reacts, with no second one to help it, and energies have no zero-point term. A top is a path's highest saddle, and its barrier counts from the lowest minimum found before it, inside the film. A lowest value is among the few bonds that DFT repeated, and a typical one is a mean over about three near the potential's median. Energies over the free gas include the strain of making room in a cell of fixed volume, which a surface would spare, and which can outweigh the bonds' own energies in a dense film or for a large molecule. At a metal, Y usually ends among several cations, of which M is only one and needn't be the nearest, so a film's different bonds can give much the same products. In a silicate X may have no second Si, so that the reaction there cuts no bridge between two Si. These reactions missed our thin check against measurements: the lowest energies of reaction were about 1.1 eV (530%) too low, the measured ones lay between our lowest and typical ones, and one of three orders was wrong. In small molecules all four functionals put such tops about 0.2 eV (15%) under CCSD(T)'s, so their agreement doesn't bound the error. A typical value is also unsure by about 0.2 eV (11 to 27%), from the choice of bonds. In films with a metal, a harder search moved values by up to 0.4 eV (about half their size), and a large molecule's typical ones by far more."], "members": [{"member": "C=C", "note": "It's over 3 bonds. M and X stay bonded at 3 of them.", "r²SCAN+rVV10": 2.72, "r²SCAN": 2.74, "rev-vdW-DF2": 2.56, "PBE0-D3(BJ)": 2.93}, {"member": "C–C", "note": "It's over 3 bonds. The potential found a path of this reaction's own at only 4 of 24 random bonds. A doubt at one of them: The path's stretches weren't all joined by saddles' own descents, so it may have a further hump. A doubt at one of them: With the gas taken from the path's start, the film relaxes to a form 3.43 eV over its first, so energies over the bare film may be too high by as much, and the barrier off by as much.", "r²SCAN+rVV10": 4.98, "r²SCAN": 5.01, "rev-vdW-DF2": 4.78, "PBE0-D3(BJ)": 5.23}], "agreement": {"margin": 0.1, "all methods": {"on_each_member's_sign": {"agree": 2, "disagree": 0}, "on_each_pair's_order": {"agree": 1, "disagree": 0}}, "r²SCAN against r²SCAN+rVV10": {"on_each_member's_sign": {"agree": 2, "disagree": 0}, "on_each_pair's_order": {"agree": 1, "disagree": 0}, "mean_difference": 0.025, "mean_absolute_difference_as_percent_of_the_mean_size": 0.6, "mean_absolute_difference_in_changes_between_members_as_percent_of_their_mean_size": 0.4}, "rev-vdW-DF2 against r²SCAN+rVV10": {"on_each_member's_sign": {"agree": 2, "disagree": 0}, "on_each_pair's_order": {"agree": 1, "disagree": 0}, "mean_difference": -0.18, "mean_absolute_difference_as_percent_of_the_mean_size": 4.7, "mean_absolute_difference_in_changes_between_members_as_percent_of_their_mean_size": 1.8}, "PBE0-D3(BJ) against r²SCAN+rVV10": {"on_each_member's_sign": {"agree": 2, "disagree": 0}, "on_each_pair's_order": {"agree": 1, "disagree": 0}, "mean_difference": 0.23, "mean_absolute_difference_as_percent_of_the_mean_size": 6.0, "mean_absolute_difference_in_changes_between_members_as_percent_of_their_mean_size": 1.8}}}, {"quantity": "a typical energy of reaction, in eV", "methods_and_checks": ["Plane-wave PAW DFT in VASP 6.6.1, at Γ, in periodic amorphous cells with no surface, which a learned potential quenched or annealed and DFT relaxed. The learned potential PET-MAD searched the bonds, and r²SCAN+rVV10 repeated a few. The other methods are single points at its structures. A molecule H–Y splits across a bond M–X, to give M–Y and X–H. It reacts, with no second one to help it, and energies have no zero-point term. A top is a path's highest saddle, and its barrier counts from the lowest minimum found before it, inside the film. A lowest value is among the few bonds that DFT repeated, and a typical one is a mean over about three near the potential's median. Energies over the free gas include the strain of making room in a cell of fixed volume, which a surface would spare, and which can outweigh the bonds' own energies in a dense film or for a large molecule. At a metal, Y usually ends among several cations, of which M is only one and needn't be the nearest, so a film's different bonds can give much the same products. In a silicate X may have no second Si, so that the reaction there cuts no bridge between two Si. These reactions missed our thin check against measurements: the lowest energies of reaction were about 1.1 eV (530%) too low, the measured ones lay between our lowest and typical ones, and one of three orders was wrong. In small molecules all four functionals put such tops about 0.2 eV (15%) under CCSD(T)'s, so their agreement doesn't bound the error. A typical value is also unsure by about 0.2 eV (11 to 27%), from the choice of bonds. In films with a metal, a harder search moved values by up to 0.4 eV (about half their size), and a large molecule's typical ones by far more."], "members": [{"member": "C=C", "note": "It's over 3 bonds. M and X stay bonded at 3 of them.", "r²SCAN+rVV10": 0.57, "r²SCAN": 0.79, "rev-vdW-DF2": 0.67, "PBE0-D3(BJ)": 0.56}, {"member": "C–C", "note": "It's over 3 bonds. The potential found a path of this reaction's own at only 4 of 24 random bonds. A doubt at one of them: With the gas taken from the path's start, the film relaxes to a form 3.43 eV over its first, so energies over the bare film may be too high by as much, and the barrier off by as much.", "r²SCAN+rVV10": 2.03, "r²SCAN": 2.27, "rev-vdW-DF2": 2.09, "PBE0-D3(BJ)": 2.17}], "agreement": {"margin": 0.1, "all methods": {"on_each_member's_sign": {"agree": 2, "disagree": 0}, "on_each_pair's_order": {"agree": 1, "disagree": 0}}, "r²SCAN against r²SCAN+rVV10": {"on_each_member's_sign": {"agree": 2, "disagree": 0}, "on_each_pair's_order": {"agree": 1, "disagree": 0}, "mean_difference": 0.23, "mean_absolute_difference_as_percent_of_the_mean_size": 17.7, "mean_absolute_difference_in_changes_between_members_as_percent_of_their_mean_size": 1.4}, "rev-vdW-DF2 against r²SCAN+rVV10": {"on_each_member's_sign": {"agree": 2, "disagree": 0}, "on_each_pair's_order": {"agree": 1, "disagree": 0}, "mean_difference": 0.08, "mean_absolute_difference_as_percent_of_the_mean_size": 6.2, "mean_absolute_difference_in_changes_between_members_as_percent_of_their_mean_size": 2.7}, "PBE0-D3(BJ) against r²SCAN+rVV10": {"on_each_member's_sign": {"agree": 2, "disagree": 0}, "on_each_pair's_order": {"agree": 1, "disagree": 0}, "mean_difference": 0.065, "mean_absolute_difference_as_percent_of_the_mean_size": 5.8, "mean_absolute_difference_in_changes_between_members_as_percent_of_their_mean_size": 10.3}}}]}